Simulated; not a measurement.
{"formula": "Ho5In3", "space_group": "I4/mcm", "property": "relaxed structure and formation energy", "method": {"name": "r²SCAN", "program": "our DFT code", "known_error": "On compounds of trivalent lanthanides with 4f in the core in our tests, it missed measured volumes by 1.5% and five formation enthalpies by 0.1 eV per atom on average. Its competing phases and elements may have used one too. Put on one zero, their energies agreed within 0.13 meV per atom in nine of ten, but about one magnetic run in fifty ended in another state."}, "notes": ["A learned potential took the relaxation's first steps, and DFT finished it. No distortion of lower symmetry was looked for, except any that an order of spins or orbitals brings, so the crystal may be unstable against one.", "The hull is built from a list of measured and predicted phases of these elements, in the same method. Most of those were relaxed by a learned potential and then loosely by DFT, which in a few left the potential's cell as it was.", "The states at the Fermi level are averaged over about 0.1 eV.", "A label such as Ho1 counts that element's sites, in the structure's order.", "Ho is calculated as trivalent, with its 4f electrons held in the core, so their moment and levels are left out. Its PAW file is pslibrary's, regenerated with an added f projector that was set by agreement with VASP."], "structure": {"cell": {"a": 12.127, "c": 5.977}, "sites": [["Ho", "4b", 0, 0.5, 0.25], ["Ho", "16k", 0.0828, 0.2187, 0], ["In", "4a", 0, 0, 0.25], ["In", "8h", 0.1612, 0.6612, 0]], "relaxed_in": "r²SCAN", "before_relaxation": {"source": "a calculated one from the Materials Project", "space_group": "I4/mcm", "cell": {"a": 12.138, "c": 6.125}, "sites": [["Ho", "4b", 0, 0.5, 0.25], ["Ho", "16k", 0.0809, 0.2187, 0], ["In", "4a", 0, 0, 0.25], ["In", "8h", 0.1626, 0.6626, 0]]}}, "values": {"formation_energy_eV_per_atom": -0.52, "energy_above_hull_meV_per_atom": 0, "band_gap_eV": 0.0, "states_at_fermi_level_per_eV_per_atom": 0.68, "unenhanced_sommerfeld_coefficient_mJ_per_K2_per_mol_of_atoms": 1.59, "density_g_per_cm3": 8.83, "volume_Å3_per_atom": 27.47, "magnetic_order_without_4f_moments": "none", "dimensions_of_bonding": 3, "is_polar": false, "nearest_neighbours_Å": {"Ho–Ho": 2.99, "In–In": 2.99, "Ho–In": 3.14}, "neighbours": {"Ho1": "10 Ho (2 at 2.99 and 8 at 3.86 Å) and 4 In at 3.14 Å", "Ho2": "6 In at 3.18 to 3.46 Å and 7 Ho at 3.40 to 3.86 Å", "In1": "2 In at 2.99 Å and 8 Ho at 3.21 Å", "In2": "10 Ho at 3.14 to 3.46 Å"}, "lowest_mixture_of_other_formulas": [{"formula": "Ho3In2", "space_group": "I4/mcm", "share_of_atoms": 0.625, "formation_energy_eV_per_atom": -0.551, "structure_is_by_analogy": true}, {"formula": "Ho2In", "space_group": "P6_3/mmc", "share_of_atoms": 0.375, "formation_energy_eV_per_atom": -0.468, "structure_is_from": "the Materials Project"}], "energy_above_that_mixture_meV_per_atom": 0}, "notes_on_the_results": {"notes": ["The formation energy is relative to hcp Ho (with weak ferromagnetic 5d moments in r²SCAN; another order or stacking of that metal may lie slightly lower) and tetragonal In.", "Another structure of this formula, one from the Materials Project in space group P6_3/mcm, lies 25 meV per atom above the crystal.", "The relaxed crystal is itself among the listed phases, one from the Materials Project, and the Materials Project or the COD lists a sample in its space group.", "Formation energies here have false steps from one lanthanide to the next. The energy above the hull mostly cancels these steps. These calculations overstate the lanthanides' contraction. In our r²SCAN tests against measured cells, insulators' volumes were typically 2% too large with Pr or Nd and 1 to 2% too small with Dy to Tm, against 0.5% too large with Y, La or Lu.", "No lower state came from starting with parallel or opposed spins.", "In r²SCAN the crystal came out without moments, but a metal with much Ho can have a lower state with weak 5d moments, as the element has. Its formation energy, and any height above the hull, would then be slightly too high."]}, "run_times": {"relaxation_and_ground_state": ["Our DFT code, r²SCAN single point, 9 runs (16 atoms): from 16 s (96 k-points, light settings) to 55 s (24 k-points, spin-polarised) on 4 vCPUs (AMD EPYC), summing to 5.3 min.", "Our DFT code, r²SCAN single point, 3 runs (32 atoms, 48 k-points, spin-polarised, light settings): 49 s to 2.4 min each on 16 vCPUs (AMD EPYC), summing to 4.5 min.", "Our DFT code, r²SCAN relaxation (16 atoms, 81 k-points, 5 steps): 17 s on 16 vCPUs (AMD EPYC).", "Our DFT code, r²SCAN single point with band energies (16 atoms, 160 k-points, bands at 82 k-points): 19 s on 16 vCPUs (AMD EPYC).", "Together these used 1.7 vCPU-hours."]}}